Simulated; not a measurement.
{"formula": "SrWO4", "space_group": "I4_1/a", "property": "point defect", "of": {"defect": "interstitial W"}, "method": {"name": "HSE06 supercell at one k-point, with the atoms held where r²SCAN left them after a search in PBEsol, and corrected for its size", "program": "VASP 6.6.1, with our DFT code for the band gap and the permittivities, and pydefect 0.10.1 for the correction", "known_error": "This sort of defect wasn't checked systematically, but donors' levels deeper than 0.1 eV were 0.3 eV from measured ones on average, and anion vacancies' 0.5 eV."}, "notes": ["Charges from +6 to 0 were calculated, in a supercell of 60 atoms whose images lie 10.5 Å apart. There, at one k-point, VASP relaxed 15 defect structures with PBEsol, and then, with r²SCAN, the best at each charge that the defect held. A relaxation stops, often at its first step in the second functional, once it is predicted to gain under 4 meV more in the first or 8 meV in the second, and that gain is counted. One that runs out of steps may have up to 50 meV left. The size correction (after Kumagai and Oba) uses a static permittivity of 7.6 to 9.2 by axis.", "Each charge's spin was chosen in PBEsol, at a k-point that splits degenerate levels, so a higher one may be the true one. Only a few of its possible places were calculated, so a lower one may have been missed. Only the nearest neighbours are listed, so longer bonds may be left out.", "In such a compound of W, HSE06's gap may be too wide as well as too narrow, and the levels' depths err with it.", "The remaining notes are on the crystal's structure and ground state.", "In a wide-gap oxide of Ti, V, Nb, Ta, Mo or W, the gap in r²SCAN is typically 0 to 15% below the measured edge of absorption, by our tests."], "caution": "Some of these results are doubtful; see the notes after them.", "structure": {"origin_choice": 2, "cell": {"a": 5.431, "c": 11.936}, "sites": [["Sr", "4a", 0, 0.25, 0.125], ["W", "4b", 0, 0.25, 0.625], ["O", "16f", 0.1411, 0.015, 0.7076]], "relaxed_in": "r²SCAN", "starting_structure": "a calculated one from the Materials Project"}, "values": {"host_band_gap_eV": 6.05, "stable_charges": null, "transition_levels": [{"charges": "+6/+4", "above_valence_band_eV": null, "below_conduction_band_eV": null}, {"charges": "+4/+3", "above_valence_band_eV": 1.83, "below_conduction_band_eV": 4.21}, {"charges": "+3/+2", "above_valence_band_eV": 2.49, "below_conduction_band_eV": 3.56}, {"charges": "+2/+1", "above_valence_band_eV": 3.55, "below_conduction_band_eV": 2.5}, {"charges": "+1/0", "above_valence_band_eV": 4.12, "below_conduction_band_eV": 1.93}]}, "ground_state": {"method": "r²SCAN", "program": "our DFT code", "energy_above_hull_meV_per_atom": 0, "magnetic_order": "none"}, "notes_on_the_results": {"notes": ["VASP then ran HSE06 on seven of the defect's structures and on the perfect cell, with the atoms held. Those are the states that were stable in r²SCAN or might become so, and the hybrid hasn't tested any other charge. The valence-band top is the perfect cell's highest level, moved by r²SCAN's step from its k-point to the true top, and the gap of 6.0 eV is HSE06's by our DFT code. These values leave out spin–orbit coupling, which narrows the ground state's gap by 0.05 eV.", "The study in r²SCAN has these doubts. At a charge of +6, but for the move of the valence-band top to HSE06's, holes are bound hardly more deeply than in the perfect crystal, if at all, and may lie on the host. So that charge isn't counted. Whether a charge more positive than +4 is stable isn't known, since that turns on an energy that this method can't give. The hybrid ran only on its structures, so a level beside a charge of +6 isn't settled here either.", "As the Fermi level rises through the gap, the defect's charge seems to go from +6 to +4, then +3, then +2, then +1, then 0. (+6/+4) isn't settled, and came out 0.94 eV above the valence-band top and 5.10 eV below the conduction-band bottom. It takes more than one electron at once (negative U), and there the charge +5 lies 0.28 eV higher. (+4/+3) lies 1.83 eV above the valence-band top and 4.21 eV below the conduction-band bottom. (+3/+2) lies 2.49 eV above the valence-band top and 3.56 eV below the conduction-band bottom. (+2/+1) lies 3.55 eV above the valence-band top and 2.50 eV below the conduction-band bottom. (+1/0) lies 4.12 eV above the valence-band top and 1.93 eV below the conduction-band bottom. No negative state was found to be stable in the gap.", "Counting from the valence-band top, the study from r²SCAN's energies, in the same gap, has (+6/+4) at 0.99 eV; (+4/+3) at 1.90 eV; (+3/+2) at 2.46 eV; (+2/+1) at 3.52 eV; (+1/0) at 4.12 eV. Not all of that study's levels are settled.", "At a charge of +4, it has 6 O at 1.96 to 2.07 Å, and 3 O atoms have moved 0.5 to 0.7 Å towards it. At a charge of +3, with one unpaired electron and 73% of the atoms' spin on one W, it has 6 O at 1.95 to 2.13 Å. At a charge of +2, it has 6 O at 1.96 to 2.24 Å. At a charge of +6, it has 6 O at 1.86 to 1.97 Å, and 6 O atoms have moved 0.7 to 0.8 Å off their sites. At a charge of +1, with one unpaired electron and 67% of the atoms' spin on one W, it has 6 O at 2.05 to 2.18 Å.", "At a charge of +6 at least one starting structure didn't settle, or rearranged the whole cell, and is left out. Where W has a partly filled d or f shell, its levels are less sure, since its structures and spins are r²SCAN's, and a hybrid too can misplace such a shell. No run was made at a negative charge, since the search stops where PBEsol shows no level of the defect's own for more electrons, so such a state isn't ruled out. At a charge of +6 the correction for the cell's size is 8.7 eV. It takes the charge as a point, and hasn't been tested here at so high a charge, so what rests on that state is less sure than usual."]}, "run_times": {"this_property": ["Our DFT code, r²SCAN single point (12 atoms, 75 k-points): 4 s on 4 vCPUs (AMD EPYC).", "Our DFT code, HSE06 single point with band energies (12 atoms, 32 k-points, bands at 1 k-point): 25 s on 16 vCPUs (AMD EPYC).", "Our DFT code, r²SCAN single point with band energies (12 atoms, 128 k-points, bands at 4 k-points): 10 s on 4 vCPUs (Intel Xeon).", "Our DFT code, r²SCAN DFPT Γ-point phonons, permittivity and Born charges with their ground state (12 atoms, 75 k-points): 3.2 min on 16 vCPUs (AMD EPYC).", "pydefect, finite-size charge corrections, 24 runs: 2 to 3 s each on 4 vCPUs (AMD EPYC), summing to 58 s.", "Its runs, timed or not, include those on the perfect crystal, and the semilocal search for the defect's structures."]}}